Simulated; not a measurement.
{"formula": "CrTi2Se6", "space_group": "C2/m", "property": "Bader charges", "method": {"name": "r²SCAN+rVV10, with Bader's analysis of the density", "program": "our DFT code", "known_error": "In our tests on over 100 crystals, our DFT code's and VASP's mean charges of an element differed by 0.01 e in the median, and by about 0.3 e at most, in perchlorates, where our DFT code's match a calculation with all the electrons."}, "notes": ["Sites are numbered by element in the order of the structure's list, and are given only where an element's atoms differ by 0.05 e or more.", "A Bader charge is not an oxidation state: in a salt it's usually smaller, and in an alloy it also counts how the atoms share the space.", "Our own script averages the atoms' charges, and gives any maximum of the density on a bond between two like atoms of a non-metal or metalloid to those atoms.", "Electrons between the atoms, as in an electride, count as an atom's unless the density has a maximum there.", "The remaining notes are on the crystal's structure and ground state.", "Without a U, r²SCAN+rVV10 can turn an insulating sulfide or selenide with moments into a metal, as r²SCAN did GaV₄S₈ in our tests, though most such metals had no gap in HSE06 either.", "r²SCAN+rVV10 can give a metal moments that are too large, or that the real one lacks, and can choose the wrong order."], "caution": "The crystal's structure or ground state is in some doubt; see the notes after the results.", "values": {"mean_charges_e": {"Cr": 1.21, "Ti": 1.7, "Se": -0.77}, "charges_of_unlike_sites_e": {"Se1": -0.77, "Se2": -0.81, "Se3": -0.72}, "mean_basin_volumes_Å3": {"Cr": 10.2, "Ti": 9.4, "Se": 28.2}}, "structure": {"cell": {"a": 16.072, "b": 3.523, "c": 7.413, "beta": 109.03}, "sites": [["Cr", "2a", 0, 0, 0], ["Ti", "4i", 0.3378, 0, 0.6732], ["Se", "4i", 0.1646, 0, 0.0827], ["Se", "4i", 0.168, 0, 0.5794], ["Se", "4i", 0.5009, 0, 0.7582]], "relaxed_in": "r²SCAN+rVV10", "starting_structure": "a calculated one from the Alexandria database"}, "ground_state": {"method": "r²SCAN+rVV10", "program": "our DFT code", "energy_above_hull_meV_per_atom": 19, "magnetic_order": "ferromagnetic", "kind_of_order_is_decided_in_this_method": false}, "notes_on_the_results": {"notes": ["The remaining notes are on the crystal's structure and ground state.", "The magnetic order is undecided, since the lowest states are too close to rank with confidence."]}, "run_times": {"this_property": ["Our DFT code, r²SCAN+rVV10 single point with Bader charges (9 atoms, 640 k-points, spin-polarised): 61 s on 16 vCPUs (AMD EPYC)."]}}